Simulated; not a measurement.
{"material": "amorphous SiO₂/largely crystalline HfO₂ with an oxide layer of 50% Dy and 50% Gd", "family": "dipole layers between amorphous silica and largely crystalline hafnia", "design": {"dopant": "Dy", "codopant": "Gd", "share": 50}, "added_cations_1e14_per_cm2": {"Dy": 3.63, "Gd": 3.63}, "method": "Learned potentials made this structure. NEP89 quenched the two films, and PET-MAD relaxed them, and then, with every mass set to 25 u, melted the middle of the stack at 5000 K, held it at 3200 K for 4.5 ps, cooled it to 1400 K in 9 ps and then to 100 K, and relaxed it. r²SCAN in VASP at 420 eV (PAW, Γ point, dipole correction) then relaxed it for up to 12 steps, towards 0.12 eV/Å. Atoms tagged 0 stayed where the potentials put them, and those tagged 2 moved as one body. A threshold shift is the vacuum step of a blank, which is the same stack with a layer of HfO₂, less this stack's. The learned potential is poor for open 4f shells, so it melted Y in place of Dy, and only the DFT relaxation tells the two apart. There Dy is trivalent, with its 4f electrons held in the core, so their levels are left out of the gap. The learned potential is poor for open 4f shells, so it melted Y in place of Gd, and only the DFT relaxation tells the two apart. There Gd is trivalent, with its 4f electrons held in the core, so their levels are left out of the gap. Our DFT code has no PAW file of Eu, Gd or Yb with 4f in the core, so VASP calculated these cells. The undoped ones are our DFT code's.", "check_against_measurements": "This method missed its check: for six elements, differences between mean shifts were 0.32 V off, where 0.25 was allowed and predicting no change gives 0.44. That supports a large change's direction, and not its size. The other quantities are unchecked. Measured with Dy alone, in other stacks: about −0.25 V from a 1 nm cap, of which an unknown share reached the interface (Van Elshocht et al., Journal of Vacuum Science and Technology B 27, 209, 2009). Measured with Gd alone, in other stacks: about −0.35 V from a cap of unknown dose, though +0.11 V without the gate's silicon overlayer (Caraveo-Frescas et al., Applied Physics Letters, 2012).", "limits": "There is no silicon channel, gate metal or fixed charge, and the layer was put at the interface by hand. The potentials have no explicit long-range electrostatics. PET-MAD's energies favour large dipoles more than r²SCAN's do, so it probably exaggerates differences between layers. The slab's free faces can set its gap. The melt's height is fixed by an assumed volume for each oxide, which the added thickness mostly repeats.", "note": "This is one small glass. Its step scatters from glass to glass by 0.6 to 1.2 V, depending on the layer, so only the mean of many is a prediction. A state's shares are of its weight inside VASP's PAW spheres, and another division would give other shares.", "caution": "Some of these results are doubtful; see the notes after them.", "zero_of_the_shifts": "The blank only adds HfO₂ to HfO₂, which should shift nothing, yet its vacuum step lies 0.26 ± 0.05 V from that of the stack with no layer, for an unknown cause. So the zero of these shifts is unsure by about that much, and those from the blank were mostly more negative than the measured ones.", "threshold_shift_of_all_cells_V": {"mean": -0.397, "standard_error": 0.07, "cells": 128, "mean_from_the_stack_with_no_layer": -0.133}, "r2SCAN": {"vacuum_step_hafnia_less_silica_eV": -1.198, "slab_gap_eV": 3.564, "highest_filled_state_shares": {"O": 0.86, "Si": 0.0, "Hf": 0.03, "Gd": 0.03, "Dy": 0.09}, "lowest_empty_state_shares": {"O": 0.15, "Si": 0.0, "Hf": 0.84, "Gd": 0.0, "Dy": 0.0}, "threshold_shift_V": -0.347, "largest_force_left_eV_per_angstrom": 0.114, "dopants": {"Dy": {"effective_coordination_number": 5.24, "oxygen_bond_angstrom": 2.261, "share_of_its_oxygens_on_Si": 0.33, "share_of_its_oxygens_on_Hf": 0.67}, "Gd": {"effective_coordination_number": 5.46, "oxygen_bond_angstrom": 2.29, "share_of_its_oxygens_on_Si": 0.42, "share_of_its_oxygens_on_Hf": 0.63}}, "Si_O_Si_bridges": 41, "oxygens_on_one_Si": 14, "O_O_bonds": 0}, "structure_from_the_learned_potentials": {"cell_angstrom": [10.5, 10.5, 29.0], "elements": "O Si Si Si O O O Si O O O O O O O Si O O Si Si O O Si O O Si O O Si O Si O Si O Si O O O Si O O O O O Si Si O O O Si O O O O Si O O Si O O O O O Si O Si O Si Si Si O O O O O Hf O Hf O O Hf Hf Hf Hf Hf O O O Hf O O O O Hf O Hf O O O O O O O O O O O O O Hf O Hf Hf O Hf Hf O O O O Hf Hf O O O Hf O O Hf O Hf Hf Hf O O O Hf O O O O Hf O O O O O Gd Dy Dy O O O O O Dy Dy O Gd O Gd O O Gd", "tags": "11101010011010101100010010001110100001111110111101101010100001010011101011112111111121212122222122121222122212212221111121112221112222112212212111111111111111111111", "positions_angstrom": [[2.761, 6.758, 17.586], [7.287, 8.901, 10.344], [6.897, 10.452, 16.517], [6.634, 8.382, 7.355], [4.809, 3.849, 10.766], [3.826, 2.789, 8.67], [7.986, 10.326, 10.846], [9.465, 2.589, 8.123], [0.504, 2.255, 7.659], [3.364, 7.585, 11.065], [8.475, 7.737, 10.289], [0.215, 10.23, 7.616], [2.645, 5.154, 10.006], [9.564, 5.928, 5.935], [6.015, 8.589, 11.32], [0.152, 10.073, 5.981], [8.245, 6.409, 13.041], [7.237, 4.529, 11.401], [8.408, 1.641, 5.686], [4.251, 2.934, 7.13], [5.741, 6.997, 7.357], [6.154, 1.167, 15.715], [5.97, 5.375, 7.278], [7.142, 5.053, 6.214], [5.531, 6.319, 10.468], [5.689, 0.572, 5.948], [8.088, 7.968, 6.812], [10.138, 7.206, 8.246], [1.572, 1.322, 11.288], [5.058, 2.424, 13.739], [6.07, 4.828, 10.318], [8.391, 1.663, 7.321], [3.34, 3.642, 10.051], [6.766, 9.087, 8.797], [2.854, 0.858, 5.994], [1.548, 0.157, 5.322], [4.211, 0.313, 5.278], [1.514, 0.772, 9.784], [10.03, 7.904, 9.742], [4.808, 6.729, 13.045], [2.255, 2.828, 11.021], [9.207, 8.651, 14.159], [3.285, 1.145, 16.221], [4.683, 4.481, 6.831], [8.982, 7.08, 14.339], [6.698, 7.627, 16.37], [6.697, 9.085, 15.684], [9.375, 1.802, 9.589], [3.076, 2.492, 6.069], [8.076, 4.78, 12.816], [0.585, 4.085, 15.854], [6.43, 4.784, 8.714], [10.196, 9.525, 9.963], [9.149, 4.119, 7.726], [4.946, 7.355, 11.555], [2.651, 0.53, 7.604], [6.973, 7.88, 17.981], [9.586, 7.378, 6.712], [9.504, 0.503, 5.287], [8.792, 3.213, 5.287], [6.974, 1.133, 5.097], [7.733, 1.245, 13.705], [6.045, 9.573, 6.442], [6.168, 1.23, 13.996], [5.433, 1.809, 6.984], [8.686, 4.574, 6.232], [2.193, 2.641, 14.333], [9.472, 0.415, 10.498], [2.169, 6.435, 10.977], [1.196, 0.878, 8.238], [10.448, 0.987, 11.758], [10.424, 8.464, 5.815], [0.023, 2.586, 18.087], [5.226, 0.095, 20.305], [1.345, 2.693, 20.364], [8.307, 6.415, 18.757], [10.201, 1.328, 22.088], [3.026, 3.621, 19.641], [6.127, 10.436, 17.932], [8.518, 5.053, 20.204], [4.196, 5.376, 17.091], [10.312, 3.96, 19.666], [10.112, 8.893, 19.705], [9.117, 1.203, 18.407], [6.701, 5.107, 23.476], [1.439, 5.108, 19.416], [4.952, 9.059, 23.841], [5.084, 2.988, 20.012], [4.952, 7.691, 22.37], [3.054, 3.613, 17.533], [3.196, 3.857, 21.89], [6.7, 6.575, 22.082], [10.204, 3.856, 21.893], [10.2, 5.106, 23.479], [3.199, 1.327, 22.085], [3.428, 0.841, 14.072], [4.948, 3.81, 23.841], [1.453, 9.056, 23.842], [10.27, 6.176, 14.669], [10.2, 6.575, 22.086], [7.35, 2.558, 17.951], [1.453, 3.809, 23.853], [1.45, 0.998, 23.903], [8.45, 1.002, 23.902], [8.628, 2.474, 20.149], [8.447, 6.254, 23.9], [6.708, 3.854, 21.893], [4.952, 1.0, 23.895], [3.129, 9.139, 18.645], [4.951, 2.441, 22.369], [6.708, 9.104, 21.887], [1.586, 2.484, 16.321], [1.45, 7.69, 22.367], [1.45, 6.252, 23.9], [8.451, 7.693, 22.368], [3.113, 7.147, 19.475], [7.154, 4.364, 14.124], [0.277, 10.358, 18.574], [5.4, 3.919, 16.21], [9.973, 7.53, 18.256], [10.201, 10.353, 23.473], [6.553, 9.222, 19.692], [1.392, 7.919, 20.295], [6.724, 5.146, 18.236], [3.202, 6.576, 22.086], [6.703, 10.356, 23.472], [10.203, 9.105, 21.886], [3.201, 1.549, 19.006], [6.969, 3.698, 19.692], [8.382, 10.216, 19.597], [1.45, 2.443, 22.377], [8.453, 2.445, 22.374], [3.2, 10.352, 23.472], [8.456, 3.81, 23.851], [0.583, 0.8, 15.781], [8.3, 7.829, 20.272], [3.2, 5.105, 23.477], [6.704, 1.327, 22.082], [1.295, 7.926, 15.798], [4.952, 6.252, 23.903], [8.454, 9.059, 23.843], [3.372, 10.44, 20.081], [3.2, 9.104, 21.885], [4.113, 5.37, 19.216], [2.441, 0.558, 12.353], [3.196, 5.471, 15.227], [5.22, 0.018, 13.558], [4.924, 4.569, 14.054], [9.488, 0.213, 14.387], [1.927, 9.693, 16.719], [4.945, 7.852, 20.226], [2.97, 9.521, 14.709], [5.378, 6.772, 16.153], [1.96, 5.954, 12.52], [8.481, 0.327, 16.595], [7.63, 4.181, 16.384], [0.685, 6.122, 16.841], [9.469, 4.0, 12.812], [4.872, 1.97, 17.486], [7.98, 6.776, 15.744], [2.754, 7.438, 14.219], [0.762, 7.139, 10.503], [9.384, 4.991, 17.786], [0.855, 4.398, 13.717]]}, "structure_after_r2SCAN": {"cell_angstrom": [10.5, 10.5, 29.0], "elements": "O Si Si Si O O O Si O O O O O O O Si O O Si Si O O Si O O Si O O Si O Si O Si O Si O O O Si O O O O O Si Si O O O Si O O O O Si O O Si O O O O O Si O Si O Si Si Si O O O O O Hf O Hf O O Hf Hf Hf Hf Hf O O O Hf O O O O Hf O Hf O O O O O O O O O O O O O Hf O Hf Hf O Hf Hf O O O O Hf Hf O O O Hf O O Hf O Hf Hf Hf O O O Hf O O O O Hf O O O O O Gd Dy Dy O O O O O Dy Dy O Gd O Gd O O Gd", "tags": "11101010011010101100010010001110100001111110111101101010100001010011101011112111111121212122222122121222122212212221111121112221112222112212212111111111111111111111", "positions_angstrom": [[2.963, 6.909, 17.214], [7.338, 8.949, 10.318], [7.099, 10.517, 16.149], [6.634, 8.382, 7.355], [4.76, 3.969, 10.771], [3.826, 2.789, 8.67], [8.02, 10.375, 10.804], [9.465, 2.589, 8.123], [0.504, 2.255, 7.659], [3.46, 7.652, 10.869], [8.523, 7.793, 10.264], [0.215, 10.23, 7.616], [2.649, 5.199, 9.834], [9.564, 5.928, 5.935], [6.068, 8.668, 11.275], [0.152, 10.073, 5.981], [8.385, 6.411, 12.764], [7.246, 4.498, 11.291], [8.408, 1.641, 5.686], [4.251, 2.934, 7.13], [5.741, 6.997, 7.357], [6.349, 1.235, 15.362], [5.97, 5.375, 7.278], [7.142, 5.053, 6.214], [5.64, 6.398, 10.347], [5.689, 0.572, 5.948], [8.088, 7.968, 6.812], [10.138, 7.206, 8.246], [1.616, 1.361, 11.27], [5.27, 2.435, 13.378], [6.066, 4.869, 10.279], [8.391, 1.663, 7.321], [3.326, 3.693, 10.004], [6.766, 9.087, 8.797], [2.854, 0.858, 5.994], [1.548, 0.157, 5.322], [4.211, 0.313, 5.278], [1.525, 0.829, 9.771], [10.069, 7.951, 9.719], [4.917, 6.767, 12.868], [2.244, 2.898, 10.998], [9.381, 8.665, 13.81], [3.484, 1.228, 15.95], [4.683, 4.481, 6.831], [9.139, 7.104, 14.042], [6.839, 7.696, 16.021], [6.874, 9.15, 15.325], [9.395, 1.845, 9.601], [3.076, 2.492, 6.069], [8.23, 4.779, 12.589], [0.748, 4.098, 15.542], [6.43, 4.784, 8.714], [10.248, 9.572, 9.966], [9.149, 4.119, 7.726], [5.024, 7.431, 11.408], [2.651, 0.53, 7.604], [7.133, 7.949, 17.628], [9.586, 7.378, 6.712], [9.504, 0.503, 5.287], [8.792, 3.213, 5.287], [6.974, 1.133, 5.097], [7.948, 1.247, 13.37], [6.045, 9.573, 6.442], [6.379, 1.248, 13.64], [5.433, 1.809, 6.984], [8.686, 4.574, 6.232], [2.444, 2.691, 14.064], [9.504, 0.457, 10.492], [2.262, 6.507, 10.806], [1.196, 0.878, 8.238], [10.502, 1.01, 11.757], [10.424, 8.464, 5.815], [0.197, 2.637, 17.726], [5.398, 0.191, 19.901], [1.52, 2.804, 19.976], [8.486, 6.501, 18.381], [10.387, 1.432, 21.677], [3.189, 3.732, 19.262], [6.35, 10.501, 17.577], [8.7, 5.145, 19.824], [4.348, 5.453, 16.747], [10.482, 4.044, 19.266], [10.285, 8.961, 19.319], [9.296, 1.271, 18.057], [6.887, 5.211, 23.065], [1.589, 5.186, 18.973], [5.138, 9.163, 23.43], [5.272, 3.093, 19.607], [5.138, 7.795, 21.96], [3.222, 3.715, 17.188], [3.382, 3.96, 21.48], [6.886, 6.678, 21.671], [10.39, 3.96, 21.483], [10.386, 5.209, 23.068], [3.385, 1.431, 21.674], [3.66, 0.878, 13.862], [5.134, 3.913, 23.43], [1.639, 9.159, 23.431], [10.405, 6.176, 14.388], [10.386, 6.679, 21.675], [7.555, 2.632, 17.603], [1.639, 3.912, 23.442], [1.636, 1.102, 23.492], [8.636, 1.106, 23.491], [8.823, 2.565, 19.772], [8.633, 6.357, 23.489], [6.894, 3.958, 21.482], [5.138, 1.104, 23.484], [3.331, 9.259, 18.31], [5.137, 2.544, 21.959], [6.894, 9.208, 21.476], [1.779, 2.533, 16.03], [1.636, 7.794, 21.957], [1.636, 6.356, 23.489], [8.637, 7.796, 21.957], [3.315, 7.283, 19.095], [7.352, 4.364, 13.909], [0.458, 10.44, 18.235], [5.576, 4.003, 15.916], [10.144, 7.602, 17.885], [10.387, 10.456, 23.063], [6.734, 9.314, 19.305], [1.576, 8.009, 19.897], [6.912, 5.226, 17.889], [3.388, 6.68, 21.675], [6.889, 10.459, 23.061], [10.389, 9.208, 21.476], [3.346, 1.671, 18.67], [7.162, 3.797, 19.316], [8.568, 10.284, 19.224], [1.636, 2.547, 21.966], [8.639, 2.548, 21.964], [3.386, 10.456, 23.061], [8.642, 3.914, 23.441], [0.8, 0.856, 15.444], [8.486, 7.911, 19.883], [3.386, 5.208, 23.066], [6.89, 1.43, 21.672], [1.386, 8.016, 15.485], [5.138, 6.356, 23.492], [8.64, 9.162, 23.433], [3.541, 10.571, 19.727], [3.386, 9.208, 21.474], [4.266, 5.481, 18.852], [2.529, 0.539, 12.242], [3.325, 5.481, 14.958], [5.406, 0.035, 13.253], [5.066, 4.572, 13.741], [9.708, 0.218, 14.073], [2.093, 9.751, 16.432], [5.153, 7.949, 19.838], [3.247, 9.574, 14.535], [5.497, 6.871, 15.808], [2.142, 6.0, 12.333], [8.683, 0.391, 16.245], [7.842, 4.242, 16.067], [0.871, 6.165, 16.518], [9.617, 4.012, 12.474], [5.105, 2.051, 17.21], [8.12, 6.827, 15.426], [2.939, 7.497, 14.008], [0.84, 7.219, 10.434], [9.56, 5.058, 17.434], [1.029, 4.389, 13.402]]}, "notes_on_the_results": {"known_limit": "Where our DFT code holds a lanthanide's 4f shell in the core, it uses pslibrary's PAW files with an added f projector. That projector was set by agreement with VASP, so a repeat in VASP isn't wholly independent. "}, "run_times": ["melt and quench of 2 cells with the learned potential PET-MAD, 64 runs (164 atoms): 2,118 to 5,476 s each on 4 vCPUs (AMD EPYC, Intel Xeon).", "r²SCAN relaxation in VASP, 128 runs (164 atoms): 1,031 to 5,583 s each on 16 vCPUs (AMD EPYC, Intel Xeon).", "HSE06 single point in VASP, 4 runs (164 atoms): 1,487 to 2,239 s each on 16 vCPUs (AMD EPYC)."]}